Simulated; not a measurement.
{"material": "amorphous Sc₀.₉B₀.₁O₁.₅ on GaSb", "family": "amorphous insulators on silicon, germanium and other cubic channels", "design": {"channel": "GaSb", "host": "Sc", "guest": "B", "share": 0.1, "nitrogen": 0}, "what": "one periodic stack of amorphous Sc₀.₉B₀.₁O₁.₅ and GaSb(001), with two interfaces", "formula": "Ga48Sc59B7O111Sb40", "method": "A stack is periodic, with two abrupt interfaces on GaSb(001), and has no native oxide, interlayer, hydrogen or fixed charge. Both of the channel's faces end in Ga. The insulator has just enough extra anions to take the electrons of the faces' cut bonds. The insulator was melted and quenched between the faces by the learned potential PET-MAD, with every mass set to 25 u, under restraints that keep the channel whole, its back bonds free of anions, the anions apart and the film unpolarised. Then r²SCAN relaxed it for up to about eight steps at one k-point, with the channel's inner planes held, and lined up the two sides by the potentials at their atoms. The insulator's edges are medians over 6 cells of the glass alone, which PET-MAD quenched and r²SCAN relaxed. They are from PBE0 with 1/ε∞ of exact exchange, in one snapshot of PET-MAD's zero-point and 300 K vibrations. The channel's edges are HSE06's at r²SCAN's lattice, with the valence edge raised as spin–orbit coupling raises r²SCAN's. The code is our DFT code, but for the channel's lattice and spin–orbit shift and the glass's ε∞, which are VASP's.", "check_against_measurements": {"summary": "This method failed its check, against internal photoemission from one group on 12 channels and photoemission from seven groups on silicon. Between channels, a change in the insulator's conduction edge over the channel's valence edge was 0.68 eV off (root mean square), where 0.5 was allowed and predicting no change gives 0.70. A change of insulator was 0.69 eV off for electrons, against 0.64, and 0.87 for holes, against 0.92. Without silica, both were about twice as far off as predicting no change. Against internal photoemission, the conduction edges of insulators other than silica lay 0.5 eV too low on silicon, on average, and 0.5 eV too high on germanium. Barriers for holes were 0.7 eV too high on average, and Al₂O₃'s and HfO₂'s on silicon 0.9 to 2.3 eV too high. Nine of the alloy channels weren't compared, SiGe among them. The channel's gap, which the barrier for electrons subtracts, is unchecked, as are the density, the permittivity and the bonds.", "properties": {}}, "caveats": ["The potential feels no long-range field, and it sets where the ions near the interface end up, and so the interface's dipole. Melting eight pairs again in r²SCAN moved their mean barriers by up to 0.7 eV, and the standard errors leave that out.", "A stack has a gap if r²SCAN gives it over 0.3 eV at its one k-point. The others are averaged in, and the mean is unsound if they are the majority.", "By our own rule, a cell is partly crystallised if its cations' strongest Bragg peak is over half a perfect crystal's. Glassy ones have 0.15 to 0.4 of it, and some lie between.", "The hybrid's gaps of these glasses can miss those of real films by about 2 eV either way. Silica's is 9.9 eV against a measured 8.9 (Afanas'ev and Stesmans, 2000)."], "this_stack": {"electron_barrier_ev": 2.026, "hole_barrier_ev": 3.507, "r2scan_gap_at_one_k_point_ev": 1.073}, "mean_of_all_stacks": {"electron_barrier_ev": 2.213, "hole_barrier_ev": 3.32, "percent_with_a_gap": 100.0}, "partly_crystallised": false, "strongest_bragg_peak_of_the_cations": 0.165, "mean_atom_of_the_channel_faces": {"bonds_to_insulator_anions": 2.0, "bonds_to_insulator_cations": 0.0, "bonds_along_the_face": 0.0, "share_with_under_four_bonds": 0.0}, "largest_force_left_ev_angstrom": 0.062, "quench_ps": 13.8, "structure_from_learned_potential": {"lattice_angstrom": [[12.272, 0.0, 0.0], [0.0, 12.272, 0.0], [0.0, 0.0, 33.01]], "sites_fractional": [["Ga", 0.9795, 0.9761, 0.4673], ["Ga", 0.2752, 0.2698, 0.4653], ["Ga", 0.9876, 0.4499, 0.469], ["Ga", 0.2713, 0.7743, 0.4704], ["Ga", 0.4854, 0.9582, 0.4683], ["Ga", 0.7826, 0.2731, 0.4696], ["Ga", 0.4777, 0.4786, 0.4668], ["Ga", 0.7679, 0.7626, 0.4653], ["Sb", 0.1276, 0.3633, 0.4168], ["Sb", 0.3846, 0.1186, 0.4233], ["Sb", 0.1318, 0.8787, 0.4219], ["Sb", 0.3741, 0.627, 0.4213], ["Sb", 0.6277, 0.3718, 0.423], ["Sb", 0.8751, 0.1235, 0.4212], ["Sb", 0.6239, 0.8632, 0.4177], ["Sb", 0.8822, 0.612, 0.4247], ["Ga", 0.9977, 0.2437, 0.3717], ["Ga", 0.2529, 0.0037, 0.3739], ["Ga", 0.0009, 0.746, 0.3759], ["Ga", 0.2485, 0.5008, 0.373], ["Ga", 0.5036, 0.2476, 0.3742], ["Ga", 0.7478, 0.9997, 0.3733], ["Ga", 0.4975, 0.7443, 0.3714], ["Ga", 0.7508, 0.5007, 0.3749], ["Sb", 0.125, 0.125, 0.3253], ["Sb", 0.375, 0.375, 0.3253], ["Sb", 0.125, 0.625, 0.3253], ["Sb", 0.375, 0.875, 0.3253], ["Sb", 0.625, 0.125, 0.3253], ["Sb", 0.875, 0.375, 0.3253], ["Sb", 0.625, 0.625, 0.3253], ["Sb", 0.875, 0.875, 0.3253], ["Ga", 0.0, 0.0, 0.2788], ["Ga", 0.25, 0.25, 0.2788], ["Ga", 0.0, 0.5, 0.2788], ["Ga", 0.25, 0.75, 0.2788], ["Ga", 0.5, 0.0, 0.2788], ["Ga", 0.75, 0.25, 0.2788], ["Ga", 0.5, 0.5, 0.2788], ["Ga", 0.75, 0.75, 0.2788], ["Sb", 0.125, 0.375, 0.2324], ["Sb", 0.375, 0.125, 0.2324], ["Sb", 0.125, 0.875, 0.2324], ["Sb", 0.375, 0.625, 0.2324], ["Sb", 0.625, 0.375, 0.2324], ["Sb", 0.875, 0.125, 0.2324], ["Sb", 0.625, 0.875, 0.2324], ["Sb", 0.875, 0.625, 0.2324], ["Ga", 0.0, 0.25, 0.1859], ["Ga", 0.25, 0.0, 0.1859], ["Ga", 0.0, 0.75, 0.1859], ["Ga", 0.25, 0.5, 0.1859], ["Ga", 0.5, 0.25, 0.1859], ["Ga", 0.75, 0.0, 0.1859], ["Ga", 0.5, 0.75, 0.1859], ["Ga", 0.75, 0.5, 0.1859], ["Sb", 0.125, 0.125, 0.1394], ["Sb", 0.375, 0.375, 0.1394], ["Sb", 0.125, 0.625, 0.1394], ["Sb", 0.375, 0.875, 0.1394], ["Sb", 0.625, 0.125, 0.1394], ["Sb", 0.875, 0.375, 0.1394], ["Sb", 0.625, 0.625, 0.1394], ["Sb", 0.875, 0.875, 0.1394], ["Ga", 0.9999, 0.0007, 0.0933], ["Ga", 0.2531, 0.2528, 0.089], ["Ga", 0.9976, 0.4988, 0.0915], ["Ga", 0.2458, 0.7533, 0.0927], ["Ga", 0.4947, 0.0086, 0.09], ["Ga", 0.7463, 0.2526, 0.09], ["Ga", 0.4987, 0.5053, 0.091], ["Ga", 0.7451, 0.7549, 0.0948], ["Sb", 0.1379, 0.3991, 0.0435], ["Sb", 0.3893, 0.1417, 0.0393], ["Sb", 0.122, 0.8772, 0.0467], ["Sb", 0.3871, 0.6524, 0.0446], ["Sb", 0.6343, 0.3988, 0.0409], ["Sb", 0.8834, 0.1296, 0.0447], ["Sb", 0.6316, 0.8806, 0.0455], ["Sb", 0.8684, 0.6365, 0.0483], ["Ga", 0.0434, 0.2397, 0.0046], ["Ga", 0.2354, 0.0221, 0.0048], ["Ga", 0.9842, 0.7627, 0.0007], ["Ga", 0.2936, 0.5191, 0.9949], ["Ga", 0.4827, 0.3352, 0.9902], ["Ga", 0.7931, 0.9649, 0.0016], ["Ga", 0.5208, 0.7642, 0.9908], ["Ga", 0.7201, 0.5772, 0.9947], ["O", 0.6305, 0.679, 0.5954], ["Sc", 0.7299, 0.8433, 0.8364], ["Sc", 0.2973, 0.3533, 0.9228], ["B", 0.5203, 0.0942, 0.8677], ["O", 0.2582, 0.3224, 0.5609], ["O", 0.9289, 0.4882, 0.8772], ["O", 0.6982, 0.2738, 0.8299], ["Sc", 0.804, 0.6217, 0.6805], ["O", 0.3357, 0.1512, 0.7193], ["O", 0.8516, 0.2446, 0.8879], ["Sc", 0.9764, 0.0743, 0.6755], ["Sc", 0.567, 0.2648, 0.6067], ["O", 0.7097, 0.0878, 0.7886], ["Sc", 0.021, 0.0892, 0.57], ["O", 0.0794, 0.7327, 0.644], ["O", 0.131, 0.5452, 0.5822], ["O", 0.7548, 0.9378, 0.5643], ["O", 0.3882, 0.7964, 0.874], ["Sc", 0.7707, 0.1309, 0.8447], ["O", 0.1929, 0.1411, 0.5773], ["B", 0.2282, 0.2168, 0.5487], ["B", 0.1431, 0.9267, 0.7151], ["O", 0.472, 0.7545, 0.5463], ["O", 0.7537, 0.2999, 0.7387], ["O", 0.5832, 0.2926, 0.6711], ["O", 0.8774, 0.3707, 0.4921], ["Sc", 0.4178, 0.3775, 0.5457], ["O", 0.2243, 0.8557, 0.7033], ["Sc", 0.425, 0.8257, 0.8149], ["O", 0.7507, 0.0267, 0.95], ["Sc", 0.0394, 0.3204, 0.6701], ["O", 0.2126, 0.5519, 0.6678], ["Sc", 0.748, 0.024, 0.6127], ["Sc", 0.2467, 0.1329, 0.6356], ["O", 0.7376, 0.7607, 0.5205], ["Sc", 0.351, 0.9209, 0.9108], ["O", 0.2542, 0.8036, 0.8053], ["Sc", 0.1843, 0.2157, 0.7333], ["Sc", 0.1237, 0.5852, 0.928], ["Sc", 0.8392, 0.27, 0.5652], ["O", 0.8813, 0.8577, 0.9764], ["Sc", 0.5956, 0.5966, 0.832], ["O", 0.2883, 0.5686, 0.94], ["O", 0.6886, 0.4938, 0.8716], ["Sc", 0.9773, 0.8602, 0.642], ["O", 0.1415, 0.4169, 0.9227], ["Sc", 0.3917, 0.2057, 0.7784], ["O", 0.6087, 0.1028, 0.5951], ["O", 0.9003, 0.2199, 0.687], ["O", 0.5117, 0.3828, 0.9382], ["O", 0.036, 0.0043, 0.6228], ["Sc", 0.6101, 0.122, 0.5344], ["O", 0.152, 0.361, 0.7072], ["O", 0.3163, 0.3292, 0.8624], ["O", 0.4748, 0.4939, 0.729], ["O", 0.3411, 0.5264, 0.5711], ["O", 0.7042, 0.4803, 0.6905], ["O", 0.9008, 0.4188, 0.6584], ["Sc", 0.0582, 0.7772, 0.8542], ["O", 0.5065, 0.6112, 0.6435], ["Sc", 0.5823, 0.8633, 0.6794], ["O", 0.0652, 0.9253, 0.8226], ["Sc", 0.3052, 0.1604, 0.8662], ["O", 0.1761, 0.0032, 0.7435], ["O", 0.4922, 0.8684, 0.9512], ["O", 0.2399, 0.964, 0.9522], ["O", 0.6299, 0.085, 0.875], ["O", 0.2925, 0.5661, 0.8305], ["O", 0.9794, 0.263, 0.9542], ["O", 0.1354, 0.5, 0.7803], ["O", 0.8846, 0.5863, 0.6259], ["Sc", 0.8739, 0.8624, 0.5367], ["Sc", 0.2773, 0.4591, 0.7158], ["Sc", 0.8227, 0.6158, 0.8891], ["Sc", 0.5788, 0.9931, 0.7701], ["O", 0.865, 0.1257, 0.5937], ["O", 0.6147, 0.4983, 0.7796], ["O", 0.8525, 0.8438, 0.7797], ["O", 0.6649, 0.9097, 0.7282], ["O", 0.465, 0.1465, 0.8371], ["Sc", 0.0194, 0.6542, 0.5988], ["Sc", 0.0676, 0.3825, 0.5642], ["Sc", 0.6278, 0.8271, 0.5604], ["O", 0.4168, 0.1749, 0.6297], ["O", 0.2973, 0.628, 0.736], ["Sc", 0.8644, 0.8998, 0.9144], ["O", 0.758, 0.5601, 0.941], ["O", 0.0421, 0.2365, 0.7604], ["O", 0.915, 0.4267, 0.5856], ["O", 0.2276, 0.1896, 0.5089], ["O", 0.9051, 0.0418, 0.7393], ["Sc", 0.8231, 0.9084, 0.7193], ["Sc", 0.0007, 0.4943, 0.8145], ["O", 0.3376, 0.3767, 0.9855], ["O", 0.0889, 0.4683, 0.5102], ["O", 0.7413, 0.2087, 0.5188], ["O", 0.3619, 0.4013, 0.6668], ["O", 0.8566, 0.5843, 0.7379], ["Sc", 0.7607, 0.4639, 0.7524], ["O", 0.1273, 0.1224, 0.988], ["O", 0.5837, 0.6314, 0.9749], ["Sc", 0.7935, 0.3807, 0.8551], ["Sc", 0.9273, 0.981, 0.8007], ["Sc", 0.3361, 0.6425, 0.881], ["Sc", 0.4591, 0.0073, 0.6165], ["Sc", 0.1806, 0.698, 0.6903], ["O", 0.9712, 0.0297, 0.9238], ["O", 0.5737, 0.9776, 0.5123], ["Sc", 0.6417, 0.2369, 0.7767], ["O", 0.4043, 0.9279, 0.5666], ["O", 0.8853, 0.8576, 0.4744], ["O", 0.4004, 0.9597, 0.7756], ["B", 0.8978, 0.4743, 0.6223], ["O", 0.9862, 0.9902, 0.5236], ["O", 0.0468, 0.6632, 0.9681], ["O", 0.5838, 0.8914, 0.8184], ["O", 0.2764, 0.1941, 0.9246], ["Sc", 0.8739, 0.1501, 0.9367], ["O", 0.0901, 0.7026, 0.7385], ["Sc", 0.8887, 0.1983, 0.7518], ["Sc", 0.4754, 0.1743, 0.6887], ["O", 0.8346, 0.9688, 0.8524], ["O", 0.2552, 0.9994, 0.8681], ["O", 0.5119, 0.4205, 0.601], ["Sc", 0.5889, 0.5181, 0.9223], ["Sc", 0.4516, 0.6659, 0.7351], ["O", 0.3785, 0.8673, 0.4969], ["O", 0.7067, 0.851, 0.8992], ["O", 0.4919, 0.6891, 0.7923], ["Sc", 0.137, 0.0842, 0.9272], ["O", 0.5035, 0.0137, 0.6814], ["O", 0.9993, 0.2435, 0.5516], ["Sc", 0.3529, 0.9591, 0.7108], ["Sc", 0.9404, 0.7132, 0.756], ["Sc", 0.2419, 0.4152, 0.8172], ["O", 0.5101, 0.2451, 0.5464], ["O", 0.5059, 0.3409, 0.7737], ["O", 0.0971, 0.1865, 0.8804], ["O", 0.5284, 0.1441, 0.7496], ["O", 0.7316, 0.6814, 0.8403], ["B", 0.4138, 0.8498, 0.5386], ["O", 0.6621, 0.709, 0.6674], ["O", 0.9473, 0.7925, 0.5842], ["O", 0.8577, 0.4264, 0.8005], ["B", 0.6014, 0.6673, 0.6353], ["O", 0.5943, 0.8985, 0.6198], ["O", 0.7305, 0.3019, 0.6119], ["O", 0.3607, 0.3862, 0.4856], ["Sc", 0.7586, 0.3251, 0.6715], ["O", 0.919, 0.1458, 0.813], ["O", 0.1658, 0.6911, 0.8855], ["O", 0.234, 0.1501, 0.8051], ["O", 0.1194, 0.1651, 0.6764], ["O", 0.8791, 0.7653, 0.6969], ["B", 0.5278, 0.4431, 0.7609], ["O", 0.5138, 0.5066, 0.5205], ["O", 0.4496, 0.8092, 0.7071], ["O", 0.0813, 0.3628, 0.8377], ["Sc", 0.2517, 0.4597, 0.6219], ["Sc", 0.2165, 0.5585, 0.5304], ["O", 0.2928, 0.3356, 0.7658], ["O", 0.8394, 0.9666, 0.6608], ["Sc", 0.6108, 0.9602, 0.9218], ["Sc", 0.1953, 0.6535, 0.7852], ["O", 0.497, 0.5913, 0.881], ["O", 0.0426, 0.9247, 0.6977], ["O", 0.1233, 0.3538, 0.6217], ["Sc", 0.4941, 0.5934, 0.5712], ["O", 0.017, 0.6659, 0.8132], ["Sc", 0.5154, 0.4504, 0.6636], ["O", 0.4618, 0.0392, 0.8977], ["O", 0.2121, 0.7044, 0.5128], ["Sc", 0.0737, 0.2049, 0.8202], ["Sc", 0.2212, 0.9651, 0.8044], ["O", 0.311, 0.996, 0.649], ["Sc", 0.0241, 0.3325, 0.8984], ["O", 0.923, 0.7604, 0.8888]]}, "structure_after_r2scan": {"lattice_angstrom": [[12.272, 0.0, 0.0], [0.0, 12.272, 0.0], [0.0, 0.0, 33.01]], "sites_fractional": [["Ga", 0.9743, 0.9731, 0.4655], ["Ga", 0.2671, 0.2744, 0.4672], ["Ga", 0.9818, 0.449, 0.4654], ["Ga", 0.2693, 0.767, 0.4681], ["Ga", 0.4832, 0.9525, 0.4679], ["Ga", 0.7755, 0.2728, 0.4691], ["Ga", 0.4679, 0.4798, 0.4679], ["Ga", 0.7656, 0.7599, 0.4625], ["Sb", 0.1251, 0.362, 0.4157], ["Sb", 0.3832, 0.1221, 0.4261], ["Sb", 0.1304, 0.8784, 0.4219], ["Sb", 0.374, 0.6262, 0.4196], ["Sb", 0.62, 0.372, 0.424], ["Sb", 0.8716, 0.1236, 0.4214], ["Sb", 0.6214, 0.8632, 0.4165], ["Sb", 0.8802, 0.6118, 0.4228], ["Ga", 0.9957, 0.2413, 0.3711], ["Ga", 0.2533, 0.0048, 0.3747], ["Ga", 0.0009, 0.7467, 0.3753], ["Ga", 0.2472, 0.4993, 0.3724], ["Ga", 0.5014, 0.2461, 0.3743], ["Ga", 0.7472, 0.0001, 0.3729], ["Ga", 0.4971, 0.7435, 0.3702], ["Ga", 0.7472, 0.4985, 0.3747], ["Sb", 0.125, 0.125, 0.3253], ["Sb", 0.375, 0.375, 0.3253], ["Sb", 0.125, 0.625, 0.3253], ["Sb", 0.375, 0.875, 0.3253], ["Sb", 0.625, 0.125, 0.3253], ["Sb", 0.875, 0.375, 0.3253], ["Sb", 0.625, 0.625, 0.3253], ["Sb", 0.875, 0.875, 0.3253], ["Ga", 0.0, 0.0, 0.2788], ["Ga", 0.25, 0.25, 0.2788], ["Ga", 0.0, 0.5, 0.2788], ["Ga", 0.25, 0.75, 0.2788], ["Ga", 0.5, 0.0, 0.2788], ["Ga", 0.75, 0.25, 0.2788], ["Ga", 0.5, 0.5, 0.2788], ["Ga", 0.75, 0.75, 0.2788], ["Sb", 0.125, 0.375, 0.2324], ["Sb", 0.375, 0.125, 0.2324], ["Sb", 0.125, 0.875, 0.2324], ["Sb", 0.375, 0.625, 0.2324], ["Sb", 0.625, 0.375, 0.2324], ["Sb", 0.875, 0.125, 0.2324], ["Sb", 0.625, 0.875, 0.2324], ["Sb", 0.875, 0.625, 0.2324], ["Ga", 0.0, 0.25, 0.1859], ["Ga", 0.25, 0.0, 0.1859], ["Ga", 0.0, 0.75, 0.1859], ["Ga", 0.25, 0.5, 0.1859], ["Ga", 0.5, 0.25, 0.1859], ["Ga", 0.75, 0.0, 0.1859], ["Ga", 0.5, 0.75, 0.1859], ["Ga", 0.75, 0.5, 0.1859], ["Sb", 0.125, 0.125, 0.1394], ["Sb", 0.375, 0.375, 0.1394], ["Sb", 0.125, 0.625, 0.1394], ["Sb", 0.375, 0.875, 0.1394], ["Sb", 0.625, 0.125, 0.1394], ["Sb", 0.875, 0.375, 0.1394], ["Sb", 0.625, 0.625, 0.1394], ["Sb", 0.875, 0.875, 0.1394], ["Ga", 0.9991, 0.0007, 0.0937], ["Ga", 0.2521, 0.2545, 0.089], ["Ga", 0.9963, 0.4989, 0.0911], ["Ga", 0.2457, 0.7532, 0.0927], ["Ga", 0.496, 0.0081, 0.0896], ["Ga", 0.7464, 0.2527, 0.0899], ["Ga", 0.499, 0.5054, 0.091], ["Ga", 0.7453, 0.754, 0.0944], ["Sb", 0.1329, 0.3948, 0.042], ["Sb", 0.384, 0.1381, 0.0383], ["Sb", 0.1178, 0.8747, 0.047], ["Sb", 0.3855, 0.6497, 0.0444], ["Sb", 0.6288, 0.3931, 0.0402], ["Sb", 0.8824, 0.1279, 0.0443], ["Sb", 0.6307, 0.8785, 0.0446], ["Sb", 0.8639, 0.6319, 0.0473], ["Ga", 0.0399, 0.234, 0.0021], ["Ga", 0.2272, 0.0199, 0.0047], ["Ga", 0.9798, 0.7598, 0.0008], ["Ga", 0.2922, 0.5104, 0.9967], ["Ga", 0.4748, 0.3188, 0.9911], ["Ga", 0.7926, 0.964, 0.0015], ["Ga", 0.5205, 0.7581, 0.9909], ["Ga", 0.7135, 0.5651, 0.9951], ["O", 0.6271, 0.6742, 0.5926], ["Sc", 0.7245, 0.8342, 0.8382], ["Sc", 0.3, 0.3441, 0.9229], ["B", 0.5199, 0.0831, 0.8653], ["O", 0.2488, 0.3249, 0.5643], ["O", 0.9216, 0.4759, 0.8741], ["O", 0.6944, 0.2624, 0.8287], ["Sc", 0.8018, 0.61, 0.6787], ["O", 0.3177, 0.1289, 0.7203], ["O", 0.8499, 0.2329, 0.885], ["Sc", 0.953, 0.0739, 0.6754], ["Sc", 0.5539, 0.2505, 0.6066], ["O", 0.7047, 0.0831, 0.786], ["Sc", 0.0093, 0.0896, 0.567], ["O", 0.0894, 0.7445, 0.6446], ["O", 0.1249, 0.5409, 0.5786], ["O", 0.7587, 0.9242, 0.5645], ["O", 0.381, 0.7899, 0.8749], ["Sc", 0.7698, 0.1175, 0.8422], ["O", 0.1779, 0.1432, 0.5785], ["B", 0.2184, 0.2206, 0.5513], ["B", 0.1087, 0.9218, 0.7262], ["O", 0.466, 0.7541, 0.5454], ["O", 0.7408, 0.2933, 0.7388], ["O", 0.5685, 0.2849, 0.6717], ["O", 0.8704, 0.3731, 0.4884], ["Sc", 0.4107, 0.3758, 0.548], ["O", 0.207, 0.875, 0.7156], ["Sc", 0.4245, 0.8204, 0.8153], ["O", 0.7496, 0.0244, 0.9492], ["Sc", 0.0218, 0.319, 0.668], ["O", 0.206, 0.5598, 0.6668], ["Sc", 0.7384, 0.0146, 0.6106], ["Sc", 0.193, 0.0745, 0.6339], ["O", 0.7357, 0.7559, 0.5177], ["Sc", 0.3527, 0.9124, 0.9142], ["O", 0.2526, 0.7962, 0.8069], ["Sc", 0.1749, 0.2237, 0.7288], ["Sc", 0.1263, 0.5731, 0.9321], ["Sc", 0.8244, 0.2627, 0.567], ["O", 0.8776, 0.8553, 0.9761], ["Sc", 0.587, 0.5834, 0.8326], ["O", 0.2898, 0.5634, 0.9416], ["O", 0.6811, 0.4812, 0.8712], ["Sc", 0.9742, 0.8579, 0.6415], ["O", 0.143, 0.4078, 0.9214], ["Sc", 0.3782, 0.1867, 0.7771], ["O", 0.6056, 0.0953, 0.5896], ["O", 0.8859, 0.2203, 0.6867], ["O", 0.5005, 0.3696, 0.9383], ["O", 0.0444, 0.0036, 0.6222], ["Sc", 0.597, 0.1204, 0.5305], ["O", 0.1379, 0.3653, 0.7034], ["O", 0.3144, 0.3181, 0.8609], ["O", 0.4629, 0.4868, 0.7293], ["O", 0.3344, 0.5247, 0.5728], ["O", 0.6924, 0.475, 0.6908], ["O", 0.8824, 0.4188, 0.6565], ["Sc", 0.0414, 0.7497, 0.8581], ["O", 0.5055, 0.6019, 0.6402], ["Sc", 0.5776, 0.8526, 0.6765], ["O", 0.0529, 0.9021, 0.8375], ["Sc", 0.3092, 0.1508, 0.8669], ["O", 0.0942, 0.9668, 0.764], ["O", 0.4907, 0.8644, 0.9514], ["O", 0.2389, 0.9536, 0.954], ["O", 0.6288, 0.074, 0.8735], ["O", 0.2916, 0.559, 0.8292], ["O", 0.9718, 0.2627, 0.9527], ["O", 0.137, 0.4932, 0.778], ["O", 0.8935, 0.5858, 0.6246], ["Sc", 0.8751, 0.8508, 0.5351], ["Sc", 0.2627, 0.4636, 0.7146], ["Sc", 0.812, 0.5994, 0.8892], ["Sc", 0.5768, 0.9836, 0.7681], ["O", 0.862, 0.1183, 0.5958], ["O", 0.6039, 0.4858, 0.7794], ["O", 0.8582, 0.8356, 0.7763], ["O", 0.6601, 0.8955, 0.7259], ["O", 0.466, 0.1336, 0.834], ["Sc", 0.0316, 0.6562, 0.6008], ["Sc", 0.0472, 0.3854, 0.5614], ["Sc", 0.6267, 0.8229, 0.5569], ["O", 0.4208, 0.1599, 0.6288], ["O", 0.2937, 0.6286, 0.7364], ["Sc", 0.8609, 0.8937, 0.9141], ["O", 0.75, 0.5428, 0.9412], ["O", 0.0373, 0.2299, 0.759], ["O", 0.8939, 0.4231, 0.5835], ["O", 0.2192, 0.1956, 0.5112], ["O", 0.8877, 0.0416, 0.7352], ["Sc", 0.8197, 0.8979, 0.7183], ["Sc", 0.9965, 0.4811, 0.8121], ["O", 0.3319, 0.368, 0.9861], ["O", 0.081, 0.4626, 0.5076], ["O", 0.732, 0.2081, 0.5185], ["O", 0.347, 0.4002, 0.6665], ["O", 0.8523, 0.5728, 0.7362], ["Sc", 0.7511, 0.4561, 0.7521], ["O", 0.1228, 0.1178, 0.9841], ["O", 0.5805, 0.6254, 0.9737], ["Sc", 0.7886, 0.3684, 0.854], ["Sc", 0.9394, 0.9657, 0.7992], ["Sc", 0.3302, 0.6346, 0.8813], ["Sc", 0.4504, 0.9996, 0.6152], ["Sc", 0.188, 0.709, 0.6915], ["O", 0.9686, 0.0224, 0.9222], ["O", 0.5722, 0.9662, 0.5127], ["Sc", 0.6283, 0.229, 0.7768], ["O", 0.3916, 0.9264, 0.5644], ["O", 0.8841, 0.8524, 0.4724], ["O", 0.4076, 0.9418, 0.7713], ["B", 0.8893, 0.4734, 0.6201], ["O", 0.9781, 0.9867, 0.5222], ["O", 0.043, 0.6638, 0.9669], ["O", 0.5824, 0.8858, 0.8179], ["O", 0.2783, 0.186, 0.9242], ["Sc", 0.8727, 0.144, 0.9353], ["O", 0.0895, 0.6985, 0.7371], ["Sc", 0.8787, 0.1932, 0.7532], ["Sc", 0.4592, 0.1641, 0.6877], ["O", 0.8317, 0.9576, 0.8499], ["O", 0.2438, 0.9942, 0.874], ["O", 0.5007, 0.4067, 0.6013], ["Sc", 0.581, 0.5052, 0.9232], ["Sc", 0.4495, 0.6576, 0.7356], ["O", 0.3739, 0.8629, 0.4948], ["O", 0.701, 0.8496, 0.8995], ["O", 0.4885, 0.6832, 0.7925], ["Sc", 0.1367, 0.0687, 0.9236], ["O", 0.4985, 0.0032, 0.6804], ["O", 0.9833, 0.2415, 0.5498], ["Sc", 0.3554, 0.9428, 0.7098], ["Sc", 0.9384, 0.7015, 0.7535], ["Sc", 0.2411, 0.4076, 0.8164], ["O", 0.4964, 0.2396, 0.545], ["O", 0.4907, 0.3309, 0.773], ["O", 0.0943, 0.1796, 0.8794], ["O", 0.5176, 0.1336, 0.748], ["O", 0.7212, 0.6709, 0.8409], ["B", 0.4064, 0.8481, 0.5369], ["O", 0.6607, 0.7005, 0.6643], ["O", 0.954, 0.7898, 0.5839], ["O", 0.8543, 0.4111, 0.7981], ["B", 0.5999, 0.6588, 0.6324], ["O", 0.5911, 0.8947, 0.6176], ["O", 0.7181, 0.2887, 0.6134], ["O", 0.3406, 0.4006, 0.4885], ["Sc", 0.7433, 0.3195, 0.6722], ["O", 0.921, 0.1306, 0.8113], ["O", 0.1585, 0.667, 0.8852], ["O", 0.2316, 0.1286, 0.8073], ["O", 0.1015, 0.1607, 0.6755], ["O", 0.877, 0.7544, 0.6944], ["B", 0.5152, 0.4326, 0.7606], ["O", 0.5064, 0.5041, 0.5215], ["O", 0.44, 0.7932, 0.7014], ["O", 0.0818, 0.3547, 0.8357], ["Sc", 0.2365, 0.4562, 0.6209], ["Sc", 0.2172, 0.5419, 0.5266], ["O", 0.2794, 0.3203, 0.7642], ["O", 0.8335, 0.958, 0.6583], ["Sc", 0.6089, 0.9596, 0.9228], ["Sc", 0.191, 0.6481, 0.786], ["O", 0.49, 0.5796, 0.8815], ["O", 0.0274, 0.9252, 0.6976], ["O", 0.0969, 0.3632, 0.6199], ["Sc", 0.4835, 0.5965, 0.5703], ["O", 0.0115, 0.6517, 0.811], ["Sc", 0.5029, 0.4415, 0.6624], ["O", 0.4575, 0.0327, 0.8956], ["O", 0.2156, 0.6881, 0.5093], ["Sc", 0.0751, 0.1955, 0.8189], ["Sc", 0.1985, 0.9461, 0.815], ["O", 0.3062, 0.9713, 0.6478], ["Sc", 0.0236, 0.3253, 0.897], ["O", 0.9047, 0.7442, 0.8901]]}, "definitions": "The barrier for holes is the channel's valence edge less the insulator's, and that for electrons is the insulator's conduction edge less the channel's. By our own rule, the glass's valence edge passes over one filled level for every 20 anions, which in oxides usually puts it 0.2 to 0.7 eV under the highest, and with nitrogen can put it further. Its conduction edge passes over up to as many empty levels that are spread over fewer than ten atoms.", "run_times": ["r²SCAN and HSE06 on the channel's crystal in our DFT code (8 atoms): 64 s on 16 vCPUs (AMD EPYC).", "melt, quench and vibrations of the glass with PET-MAD, 6 runs (105 atoms): 1,580 to 1,895 s each on 4 vCPUs (AMD EPYC).", "r²SCAN relaxation of the glass in our DFT code, 6 runs (105 atoms): 182 to 604 s each on 16 vCPUs (AMD EPYC, Intel Xeon).", "levels of the glass in our DFT code, once with HSE06 and twice with dielectric-dependent PBE0, 6 runs (105 atoms): 257 to 541 s each on 16 vCPUs (AMD EPYC, Intel Xeon).", "melt and quench of the insulator on the channel with PET-MAD, 10 runs (265 atoms): 1,085 to 3,326 s each on 16 vCPUs (AMD EPYC, Intel Xeon).", "r²SCAN relaxation of the stack in our DFT code, 10 runs (265 atoms): 311 to 919 s each on 16 vCPUs (AMD EPYC, Intel Xeon)."]}